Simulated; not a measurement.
{"formula": "Ba2Zn2P3", "space_group": "C2/m", "property": "electronic permittivity and Born charges", "method": {"name": "HSE06 perturbation theory, with the ions held, on the structure from r²SCAN+rVV10", "program": "dft", "known_error": "In our tests of HSE06 on 19 crystals without moments, the electronic permittivity was typically 2% from the measured one, and at worst 35% too low."}, "notes": ["The structure's stability wasn't tested in HSE06."], "caution": "Some of these results are doubtful; see the notes after them.", "values": {"electronic_permittivity": null, "refractive_index": null, "principal_refractive_indices": null, "birefringence": null, "reflectance_below_the_gap": null, "electronic_polarisability_Å3_per_formula_unit": null, "electronic_permittivity_tensor": null, "born_charges_e": null}, "structure": {"cell": {"a": 16.617, "b": 4.233, "c": 11.965, "beta": 126.43}, "sites": [["Ba", "4i", 0.1103, 0, 0.4504], ["Ba", "4i", 0.2297, 0, 0.8331], ["Zn", "4i", 0.0845, 0, 0.1393], ["Zn", "4i", 0.464, 0, 0.1814], ["P", "4i", 0.1006, 0, 0.949], ["P", "4i", 0.361, 0, 0.7257], ["P", "4i", 0.4372, 0, 0.3856]], "relaxed_in": "r²SCAN+rVV10", "starting_structure": "a calculated one, made by putting other elements into a structure from the Materials Project or the Crystallography Open Database and relaxing it with the learned potential PET-OMat"}, "ground_state": {"method": "r²SCAN+rVV10", "program": "dft", "energy_above_hull_meV_per_atom": 29, "magnetic_order": "none"}, "notes_on_the_results": {"notes": ["The numbers that follow are only as calculated, and are too unsure to count as results. The response to a field didn't converge with the k-points of our usual mesh, and no finer one was run.", "Electronic permittivity ε∞, with the ions held: 9.05 along b, and from 8.50 to 9.80 in the plane of a and c, with a mean of 9.12. Well below the gap and above the vibrations, the mean gives a refractive index of 3.019, and the birefringence is 0.216.", "Born charges in e, as means over directions, with their range over an element's sites: Ba +2.56 to +2.88, Zn +1.78, P −3.21 to −2.62.", "Where the gap without exact exchange is narrow or closed, as it is here, HSE06's electronic permittivity can be far off.", "The remaining notes are on the crystal's structure and ground state.", "In r²SCAN+rVV10, a gap as narrow as this crystal's is often half the real one, or less."]}, "run_times": {"this_property": ["HSE06 single point (14 atoms, 30 k-points): 9 s on 16 vCPUs (AMD EPYC).", "HSE06 DFPT permittivity and Born charges with their ground state (14 atoms, 30 k-points): 11 min on 32 vCPUs (Intel Xeon).", "Together these used 6.1 vCPU-hours."]}}